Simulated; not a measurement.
{"formula": "HfZrAuC", "space_group": "R3m", "property": "magnetic ground state among collinear orders", "method": {"name": "r²SCAN", "program": "dft", "known_error": "On metals with no moment on V to Ni or in an f shell in our tests, it told rightly whether a magnet has a net moment or is an antiferromagnet in 4 of 7, gave moments to 7 of 18 that have no magnetic order, and made weak magnets' moments several times too large. Its competing phases and elements may have used any of our builds. Put on one zero, their energies agreed within 0.13 meV per atom in nine of ten, but about one magnetic run in fifty ended in another state."}, "notes": ["The moments are spins alone, and a site's is that within a sphere whose radius is about 0.4 of its atom's shortest bond.", "The values with spin–orbit coupling rest on a further run, with no atom moved and the spins started along c. All the others leave it out.", "r²SCAN can give a metal moments that are too large, or that the real one lacks, and can choose the wrong order."], "caution": "Some of these results are doubtful; see the notes after them.", "values": {"magnetic_order": "ferromagnetic", "kind_of_order_is_decided_in_this_method": true, "net_moment_μB_per_formula_unit": 0.79, "magnetisation_T": 0.14, "site_moments_μB": {"Hf": 0.04, "Zr": 0.16, "Au": 0.06}, "spin_polarisation_at_fermi_level_percent": -46, "with_spin_orbit": {"sizes_of_spin_moments_μB": {"Zr": 0.16}, "net_spin_moment_μB_per_formula_unit": 0.75}, "without_it_on_the_same_k_points": {"sizes_of_spin_moments_μB": {"Zr": 0.16}, "net_spin_moment_μB_per_formula_unit": 0.79}, "list_of_orders": [{"order": "parallel spins", "energy_meV_per_magnetic_atom": 0}, {"order": "no moments", "energy_meV_per_magnetic_atom": 28}]}, "structure": {"cell": {"a": 3.301, "c": 21.258}, "sites": [["Hf", "3a", 0, 0, 0], ["Zr", "3a", 0, 0, 0.2133], ["Au", "3a", 0, 0, 0.4384], ["C", "3a", 0, 0, 0.61]], "relaxed_in": "r²SCAN", "starting_structure": "a calculated one from the Alexandria database"}, "ground_state": {"method": "r²SCAN", "program": "dft", "energy_above_hull_meV_per_atom": 104}, "notes_on_the_results": {"notes": ["By their coarse meshes of k-points, the list's energies can be several meV off.", "The polarisation is averaged over about 0.1 eV, and is negative since it favours the minority spin.", "This is the lowest state found from six collinear starts. The list's distances and energies, per Zr, are from rougher runs with fewer k-points, on the structure relaxed from parallel spins. With the two compared states relaxed and with the full k-points, the best other state lies 26 meV per Zr higher. Most of the moment lies outside the spheres of the atoms that count as magnetic, so these energies aren't couplings between those atoms' spins."]}}